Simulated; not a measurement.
{"formula": "AgGa5Sn", "space_group": "P4/mmm", "property": "plasma frequency and Fermi velocity", "method": {"name": "r²SCAN", "program": "The DFT code and BoltzTraP2 26.3.1", "known_error": "In our tests on 28 metals, its plasma frequencies missed the measured ones by 13% in the median and were mostly too high, most of all in the magnets Fe and FeSn, at 1.7 and 2.6 times the measured."}, "notes": ["BoltzTraP2 interpolated the bands from 2312 irreducible k-points. The sums over the Fermi surface are at 300 K, without spin–orbit coupling. The plasma frequency is Drude's, unscreened. All electrons are taken to have one mean free path λ, which isn't calculated. Correlations that make electrons heavier are left out.", "The remaining notes are on the crystal's structure and ground state.", "r²SCAN puts grey tin, the reference for Sn, about 0.1 eV per atom too far below white tin, the metal (against the real difference in Mehl et al., arXiv:2010.07168). So a metal's formation energy can be about 0.1 eV too high for each Sn atom, as our fit to measured intermetallics also finds, with a wide scatter. That changes its energy above the hull only where elemental Sn is a competing phase."], "structure": {"cell": {"a": 4.114, "c": 8.257}, "sites": [["Ag", "1a", 0, 0, 0], ["Ga", "1c", 0.5, 0.5, 0], ["Ga", "4i", 0, 0.5, 0.2442], ["Sn", "1d", 0.5, 0.5, 0.5]], "relaxed_in": "r²SCAN", "starting_structure": "a calculated one from the Alexandria database"}, "values": {"plasma_frequency_eV": 8.58, "rms_fermi_velocity_1e5_m_per_s": 11.9, "resistivity_times_mean_free_path_1e-16_ohm_m2": 8.36, "lowest_plasma_frequency_eV": 8.48, "highest_plasma_frequency_eV": 8.76, "resistivity_times_mean_free_path_along_best_axis_1e-16_ohm_m2": 7.99, "resistivity_times_mean_free_path_along_worst_axis_1e-16_ohm_m2": 8.55}, "ground_state": {"method": "r²SCAN", "program": "dft", "energy_above_hull_meV_per_atom": 147, "magnetic_order": "none"}, "notes_on_the_results": {"notes": ["The plasma frequency is 8.48 eV in the ab plane and 8.76 along c, with a root mean square of 8.58. On their own k-mesh, these sums have 0.40 states per eV and atom at the Fermi level.", "The resistivity times λ is 8.55 × 10⁻¹⁶ Ω m² in the ab plane and 7.99 along c, with a harmonic mean of 8.36."]}, "run_times": {"this_property": ["r²SCAN single point with band energies, 2 runs (7 atoms, 300 k-points): 7 s (bands at 65 k-points) and 9 s (bands at 147 k-points) on 4 vCPUs (AMD EPYC).", "r²SCAN single point with band energies, 8 runs (7 atoms, 300 k-points): from 7 s (bands at 320 k-points) to 28 s (bands at 918 k-points) on 16 vCPUs, summing to 1.7 min.", "BoltzTraP2, band interpolation and Boltzmann transport, 5 runs (7 atoms, 7 bands): from 14 s (65 irreducible k-points) to 49 s (2,312 irreducible k-points) on 4 vCPUs, summing to 2.0 min.", "Together these used 37 vCPU-minutes."]}}